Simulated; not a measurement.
{"formula": "BaBiAlS4", "space_group": "P2_1/m", "property": "refractive index and optical absorption", "method": {"name": "r²SCAN with spin–orbit coupling, by independent particles, with the shift that would give HSE06's gap without the coupling, and without excitons, local fields or phonons", "program": "dft", "known_error": "In our tests it missed 15 measured gaps of compounds of Tl, Pb or Bi by 0.4 eV on average, mostly too low, and eight refractive indices were 4% too high."}, "notes": ["Each transition is smeared by 0.1 eV, which limits how well an onset is placed.", "The remaining notes are on the crystal's structure and ground state.", "Without spin–orbit coupling, the gap in r²SCAN+rVV10 of a compound of Pb, Bi or Po can be far wider than the real one, as it is in PbTe and Bi₂Te₃.", "With spin–orbit coupling a gap in r²SCAN+rVV10 is usually too narrow, so it needn't be nearer the real one than the gap without."], "values": {"refractive_index_at_long_wavelengths": 2.61, "electronic_permittivity": 6.8, "refractive_index_at_589_nm": 2.94, "refractive_index_at_589_nm_by_polarisation": {"along b": 2.88, "perpendicular to the bc plane": 2.96, "along c": 2.97}, "birefringence_at_long_wavelengths": 0.13, "birefringence_at_589_nm": 0.09, "abbe_number": null, "onset_of_direct_absorption_at_1_per_μm_eV": 2.43, "onset_above_band_gap_eV": 0.06, "onset_of_direct_absorption_at_10_per_μm_eV": 2.6, "direct_absorption_at_589_nm_per_μm": 0, "efficiency_of_an_ideal_solar_cell_0.5_μm_thick_by_direct_absorption_percent": 13.4}, "structure": {"cell": {"a": 6.646, "b": 6.741, "c": 8.441, "beta": 108.15}, "sites": [["Ba", "2e", 0.2356, 0.25, 0.4417], ["Bi", "2e", 0.2744, 0.25, 0.9698], ["Al", "2e", 0.7321, 0.25, 0.8178], ["S", "2e", 0.9217, 0.25, 0.644], ["S", "2e", 0.9395, 0.25, 0.0824], ["S", "4f", 0.4943, 0.0055, 0.2277]], "relaxed_in": "r²SCAN+rVV10", "starting_structure": "a calculated one from the Alexandria database"}, "ground_state": {"method": "r²SCAN+rVV10", "program": "dft", "energy_above_hull_meV_per_atom": 58, "magnetic_order": "none"}, "notes_on_the_results": {"notes": ["Every transition is moved up by 0.47 eV, which without the coupling would make the least direct gap 2.92 eV, as in HSE06. The coupling narrows r²SCAN's least direct gap by 0.50 eV, to 1.95 eV, which the shift makes 2.42 eV. It narrows r²SCAN's band gap by 0.42 eV, and the same change turns the 2.79 eV in HSE06 into 2.37 eV.", "The polarisations' onsets lie close together: their spread, from where one reaches 1 per μm to where all do, is 0.06 eV.", "Up to 9 eV, the mean ε₂, smoothed by 0.1 eV, has peaks of 5.7 at 3.6 eV and 8.9 at 5.2 eV.", "The mean index rises by 0.5866 from 656 to 486 nm, for an Abbe number of 3.3, which doesn't count, since the crystal absorbs at or near those wavelengths.", "Sunlight (AM1.5G) offers 7.9 mA/cm² above the band gap of 2.37 eV, of which a film 500 nm thick on a mirror, with no reflection at its front, absorbs 7.0 by direct transitions. With only the radiative loss of a perfect absorber with that gap, a film's efficiency would be 13.4%.", "Without the coupling, by the same functional and shift, absorption would reach 1 per μm at 2.99 eV, which is 0.20 eV above its band gap of 2.79 eV; the spread between polarisations would be 0.26 eV; the index at 589 nm would be 2.74; the Abbe number would be 9.3; a film's efficiency would be 4.5%."]}, "run_times": {"this_property": ["r²SCAN single point (14 atoms, 24 k-points): 10 s on 4 vCPUs (AMD EPYC).", "r²SCAN single point (14 atoms, 120 k-points): 9 s on 16 vCPUs (AMD EPYC).", "r²SCAN single point with band energies, 2 runs (14 atoms, 24 k-points): 7 s (bands at 47 k-points) and 12 s (bands at 85 k-points) on 16 vCPUs (AMD EPYC).", "r²SCAN single point with band energies (14 atoms, 24 k-points, bands at 34 k-points): 22 s on 4 vCPUs (AMD EPYC).", "HSE06 single point with band energies (14 atoms, 24 k-points, bands at 7 k-points): 20 s on 16 vCPUs (AMD EPYC).", "r²SCAN+SOC single point with band energies (14 atoms, 24 k-points, with a search for the band edges over many further k-points): 15 s on 16 vCPUs (AMD EPYC).", "r²SCAN+SOC single point with independent-particle optics (14 atoms, 30 k-points, 810-point k-mesh for the optics, 256 bands): 7.7 min on 16 vCPUs (AMD EPYC).", "r²SCAN single point with independent-particle optics (14 atoms, 30 k-points, 810-point k-mesh for the optics, 128 bands): 54 s on 16 vCPUs (AMD EPYC).", "r²SCAN single point with independent-particle optics (14 atoms, 60 k-points, 128 bands, k·p interpolation between the k-points): 1.7 min on 4 vCPUs (AMD EPYC).", "Together these used 2.7 vCPU-hours."]}}